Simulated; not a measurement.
{"formula": "SrTe", "space_group": "Fm-3m", "property": "point defect", "of": {"defect": "Li on Sr's site"}, "method": {"name": "r²SCAN+rVV10 supercell at one k-point, searched from several starting structures in PBEsol, corrected for its size, and set against HSE06's band edges", "program": "VASP 6.6.1, with our DFT code for the band edges and the permittivity, and pydefect 0.10.1 for the correction", "known_error": "Twenty-four acceptors' levels were 0.26 eV from measured ones on average, and mostly too deep, and localised holes were up to 0.8 eV too deep; formation energies were 0.5 eV off for Schottky and Frenkel pairs, nearly all in halides, and a like calculation of neutral oxygen vacancies was 0.8 eV off."}, "notes": ["Charges from +1 to −1 were calculated, in a supercell of 54 atoms whose images lie 14.1 Å apart. There, at one mean-value k-point, away from Γ, VASP relaxed nine defect structures with PBEsol, and then, with r²SCAN+rVV10, the best at each charge that the defect held. A relaxation stops, often at its first step in the second functional, once it is predicted to gain under 4 meV more in the first or 8 meV in the second, and that gain is counted. One that runs out of steps may have up to 50 meV left. The size correction (after Kumagai and Oba) uses a static permittivity of 10.2.", "The remaining notes are on the crystal's structure and ground state.", "The gap in r²SCAN+rVV10 is typically 20 to 30% too narrow, by our tests.", "With spin–orbit coupling a gap in r²SCAN+rVV10 is usually too narrow, so it needn't be nearer the real one than the gap without."], "caution": "Some of these results are doubtful; see the notes after them.", "structure": {"cell": {"a": 6.666}, "sites": [["Sr", "4a", 0, 0, 0], ["Te", "4b", 0.5, 0.5, 0.5]], "relaxed_in": "r²SCAN+rVV10", "starting_structure": "a calculated one from the Materials Project"}, "values": {"host_band_gap_eV": 2.45, "stable_charges": [0, -1], "further_charges_may_be_stable": true, "transition_levels": [{"charges": "0/-1", "above_valence_band_eV": 0.31, "below_conduction_band_eV": 2.14, "kind": "hole localised at the defect"}], "formation_energy_with_fermi_level_at_valence_band_top_eV": {"+1": 1.75, "0": 1.3, "-1": 1.61}, "formation_energy_with_fermi_level_in_mid_gap_eV": 0.39, "growth_for_these_energies": {"favours_the_defect": "most", "chemical_potentials_from_elements_at_0_K_eV": {"Li": -1.77, "Sr": -4.08}, "in_equilibrium_with": ["elemental Te", "solid Li₂Te from the Materials Project"]}, "unpaired_electrons": {"0": 1, "-1": 0}, "capture_of_a_carrier": {"charge_before": 0, "captures": "electron", "zero_phonon_line_eV": 2.14, "relaxation_energy_eV": 0.28, "mean_phonon_energy_meV": 18, "huang_rhys_factor": 15.2, "classical_barrier_to_nonradiative_capture_eV": 3.13, "emission_peak_if_radiative_eV": 1.86, "emission_width_at_300_K_eV": 0.29}}, "ground_state": {"method": "r²SCAN+rVV10", "program": "our DFT code", "energy_above_hull_meV_per_atom": 0, "magnetic_order": "none"}, "notes_on_the_results": {"notes": ["Aligned by the mean electrostatic potential, HSE06's valence-band top lies 0.26 eV below r²SCAN+rVV10's, and its conduction-band bottom 0.13 eV above r²SCAN+rVV10's, whose gap is 2.05 eV with the supercell's settings. These values leave out spin–orbit coupling, which narrows the ground state's gap by 0.27 eV. Unless it is said below, a deep level stays put while those edges move, so its depth changes by that edge's shift.", "At the level (0/−1) the hole is localised on a single Te (one with 1 Li and 5 Sr neighbours). Its energy is taken from the orbital that it empties, in the distorted cell with that orbital filled, since r²SCAN would spread it out, and moves with the valence-band top from r²SCAN to HSE06. It isn't known whether the defect can turn positive, since no starting structure put a second hole into the first one's distortion.", "At a charge of −1, it has 6 Te at 3.26 to 3.34 Å, where Sr had 6 Te at 3.33 Å. At a charge of 0 the defect has the localised hole. 45% of its orbital is on one Te, with 24% in all on two more Te, up to 4.7 Å away. The first Te's bond to Li, of 3.28 Å, lengthens by 0.48 Å, and its 5 bonds to Sr, of 3.30 to 3.34 Å, lengthen by 0.06 Å.", "At a charge of +1 it or the atoms near it can rearrange, but the best such structure that was found misses being stable by 0.46 eV where it comes nearest: it has 6 Te at 2.89 to 3.47 Å, where Sr had 6 Te at 3.33 Å, and lies 0.6 Å off the site, and 2 Te atoms have moved 1.0 Å towards the defect's site, and two Te have formed a bond of 2.84 Å.", "At a charge of 0 the defect can capture an electron from the conduction-band bottom, which frees 2.14 eV. The atoms then move, by 2.4 amu^½ Å in mass-weighted distance, and give 0.28 eV to phonons, so the emission peaks at 1.86 eV. Of that relaxation, 0.14 eV is the correction for the cell's size, mostly for the ions' polarisation beyond it. The motion and its forces are only those within the cell. By the forces that set off that motion, the phonons' mean energy is 18 meV, and so the Huang–Rhys factor is 15. That makes the band 0.17 eV wide at half its height in the cold, and 0.29 eV at 300 K. The two states' parabolas cross 3.1 eV up, which is the classical barrier to capture without light. Any error in HSE06's gap passes into these energies. Stiff modes rule the phonons' mean energy, so the Huang–Rhys factor is a lower bound. In our tests in GaN, this method's emission peaks were 0.15 to 0.9 eV too low.", "With the Fermi level less than 0.84 eV below the conduction-band bottom its energy is below zero, so it would form until it had pushed the Fermi level back.", "Only the nearest neighbours are listed, so longer bonds may be left out. HSE06 often makes so wide a gap too narrow, by a few tenths of an eV or, in the widest, by over 2 eV, so levels may lie further from one edge or both than is given, and one just inside the true gap may be missed. The edges' error also passes into the formation energies of charged states, and of those with a shallow or localised carrier."]}, "run_times": {"this_property": ["Our DFT code, r²SCAN single point, 2 runs (2 atoms): 5 s (8×8×8 k-mesh) and 6 s (5×5×5 k-mesh) on 4 vCPUs (AMD EPYC).", "Our DFT code, r²SCAN single point with band energies, 4 runs (2 atoms): from 4 s (5×5×5 k-mesh, bands at 6 k-points) to 6 s (5×5×5 k-mesh, bands at 12 k-points) on 4 vCPUs (AMD EPYC), summing to 21 s.", "Our DFT code, HSE06 single point with band energies (2 atoms, 5×5×5 k-mesh, bands at 1 k-point): 5 s on 16 vCPUs (AMD EPYC).", "Our DFT code, r²SCAN DFPT Γ-point phonons, permittivity and Born charges with their ground state (2 atoms, 6×6×6 k-mesh, further k-points of its own for the field's response): 11 s on 4 vCPUs (AMD EPYC).", "pydefect, finite-size charge corrections, 14 runs: 2 to 4 s each on 4 vCPUs, summing to 37 s.", "Its runs, timed or not, include those on the perfect crystal, and any on an element, but not those behind its hull of competing phases."]}}